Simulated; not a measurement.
{"formula": "Li3PmHo2S6", "space_group": "C2/m", "property": "orbital make-up of the electronic states", "method": {"name": "r²SCAN, with Löwdin's projections of the states", "program": "our DFT code", "known_error": "In our tests on 61 crystals, our DFT code and VASP agreed within 0.05 eV on a centre and 1 point on a share nine times in ten, but another choice of orbitals often changes a share by 10 to 60% of itself, and typically moves a centre by 0.1 eV, or by 0.3 for an early metal's d and 0.7 for a metal's p."}, "notes": ["Our DFT code projects the states on free atoms' orbitals, made orthogonal by Löwdin's method, and our own script averages over energy, so counts and shares are approximate.", "A shell's centre is the mean energy of the middle 80% of its filled states, over all its element's atoms, and its marks are the means around their 10% and 90% points. Its count includes its share of the bonds, so a formally empty shell has one too.", "Energies are from the valence-band top, and states are counted down to −17 eV. A shell may have gaps between its marks, so its centre is a mean and needn't be a level. Weight in a distant band can pull a mark far out, and the centre too.", "The shares of the highest filled and the lowest empty state are means over any states that are degenerate with them. Those within 0.3 eV can differ, since a flatter band nearby can outweigh that state.", "The rest of the states lies in shells that aren't named, such as most elements' outer s, or in no orbital, as between the atoms. Most metals' empty p shells aren't projected on, so their neighbours' counts and shares take in part of that weight.", "The d shells of Pm and Ho are wide enough to take in part of the neighbours' states, so their weight in the filled states can be too high.", "The remaining notes are on the crystal's structure and ground state.", "Pm and Ho are calculated as trivalent, with their 4f electrons held in the core, so those moments and levels are left out. Their PAW files are pslibrary's, regenerated with an added f projector that was set by agreement with VASP.", "The gap in r²SCAN is usually too narrow, but the 4f levels that are left out, above all Pr's and Tb's, can really lie inside a wide gap, and make the real one narrower still."], "values": {"filled_shells": {"Pm 5d": {"electrons_per_atom": 1.8, "centre_eV": null, "lower_mark_eV": null, "upper_mark_eV": -1.2}, "Ho 5d": {"electrons_per_atom": 1.8, "centre_eV": null, "lower_mark_eV": null, "upper_mark_eV": -1.2}, "S 3p": {"electrons_per_atom": 4.9, "centre_eV": -1.76, "lower_mark_eV": -3.0, "upper_mark_eV": -0.6}}, "shares_within_0.3_eV_of_the_valence_band_top_percent": {"S 3p": 96, "Ho 5d": 1, "Pm 5d": 1, "the rest": 2}, "shares_within_0.3_eV_of_the_conduction_band_bottom_percent": {"Ho 5d": 47, "Pm 5d": 33, "S 3p": 10, "the rest": 9}, "shares_of_the_highest_filled_state_percent": {"S 3p": 98, "the rest": 2}, "shares_of_the_lowest_empty_state_percent": {"Ho 5d": 49, "Pm 5d": 33, "S 3p": 9, "the rest": 9}}, "structure": {"cell": {"a": 6.81, "b": 11.802, "c": 6.581, "beta": 110.09}, "sites": [["Li", "2a", 0, 0, 0], ["Li", "4g", 0, 0.3289, 0], ["Pm", "2d", 0, 0.5, 0.5], ["Ho", "4h", 0, 0.1664, 0.5], ["S", "4i", 0.2413, 0, 0.7513], ["S", "8j", 0.246, 0.1711, 0.2501]], "relaxed_in": "r²SCAN", "starting_structure": "a calculated one from the Alexandria database"}, "ground_state": {"method": "r²SCAN", "program": "our DFT code", "energy_above_hull_meV_per_atom": 4, "magnetic_order_without_4f_moments": "none"}, "notes_on_the_results": {"notes": ["Part of Pm 5d lies far down, among the s bands, which pull its lower mark down to −11.2 eV, and can pull its centre too, which comes out at −3.09 eV, so neither is given as a value.", "Part of Ho 5d lies far down, among the s bands, which pull its lower mark down to −11.4 eV, and can pull its centre too, which comes out at −3.22 eV, so neither is given as a value."]}, "run_times": {"this_property": ["Our DFT code, r²SCAN single point with density of states (12 atoms, 100 k-points, 900-point k-mesh for the density of states): 19 s on 16 vCPUs (Intel Xeon)."]}}